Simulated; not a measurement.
{"formula": "Zr5FeRh2", "space_group": "Pbam", "property": "electric field gradients and quadrupole couplings", "method": {"name": "r²SCAN", "program": "dft", "known_error": "In our tests on 74 crystals, 83 quadrupole couplings of various elements lay typically 10% from the measured ones, and within 25% four times in five, though small ones can be far off."}, "notes": ["The gradients are for atoms at rest. Vzz is the tensor's principal value of largest size. A coupling is the size of eQVzz/h, for the isotope's tabulated quadrupole moment Q (Stone, IAEA, INDC(NDS)-0833, 2021). A site's number counts its element's sites in the structure's order.", "The remaining notes are on the crystal's structure and ground state.", "r²SCAN puts the magnetic metals Cr, Fe and Co too low in energy beside many of their compounds, so one that has been made can seem unstable, most of all where that element is among its competing phases."], "caution": "Some of these results are doubtful; see the notes after them.", "values": {"sites": {"Zr1": {"Vzz_1e21_V_per_m2": 7.58, "asymmetry": 0.31, "Vzz_axis": "at 83° to its shortest bond (to Rh)", "isotope": "91Zr", "quadrupole_coupling_size_MHz": 32.3, "highest_NQR_line_MHz": 9.5}, "Zr2": {"Vzz_1e21_V_per_m2": 7.38, "asymmetry": 0.04, "Vzz_axis": "towards a neighbouring Fe", "isotope": "91Zr", "quadrupole_coupling_size_MHz": 31.4, "highest_NQR_line_MHz": 9.42}, "Zr3": {"Vzz_1e21_V_per_m2": -1.74, "asymmetry": 0.32, "Vzz_axis": "at 54° to its shortest bond (to Fe)", "isotope": "91Zr", "quadrupole_coupling_size_MHz": 7.4, "highest_NQR_line_MHz": 2.18}, "Fe": {"Vzz_1e21_V_per_m2": 13.8, "asymmetry": 0.43}, "Rh": {"Vzz_1e21_V_per_m2": 3.72, "asymmetry": 0.02}}}, "structure": {"cell": {"a": 7.066, "b": 10.21, "c": 4.269}, "sites": [["Zr", "2a", 0, 0, 0], ["Zr", "4g", 0.1478, 0.2982, 0], ["Zr", "4h", 0.1806, 0.5837, 0.5], ["Fe", "2c", 0, 0.5, 0], ["Rh", "4h", 0.073, 0.8487, 0.5]], "relaxed_in": "r²SCAN", "starting_structure": "a calculated one from the Alexandria database"}, "ground_state": {"method": "r²SCAN", "program": "dft", "energy_above_hull_meV_per_atom": 110, "magnetic_order": "none"}, "notes_on_the_results": {"notes": ["At Fe and Rh, a coarser mesh of k-points may change the gradient by up to a quarter, or by 0.04 × 10²¹ V/m² where it is small."]}, "run_times": {"this_property": ["r²SCAN single point with electric field gradients, 2 runs (16 atoms): 8 s (288 k-points) and 50 s (600 k-points) on 16 vCPUs."]}}